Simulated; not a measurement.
{"series": "Single impacts of Ar at 50 eV on Si₀.₅Ge₀.₅(100)-(2×1), with one Cl on each dimer atom, at 30° from the normal", "what_changes": "the aim, and with it the azimuth", "about": "These values are gathered from the members' own records, and the series may have further members that aren't given here. A pair of members is compared in the methods that have both. The methods disagree on it if two put it in opposite orders, each by more than any stated margin, and it's otherwise too close to tell if one is within that margin. Signs are counted likewise. A percentage is null where the mean size is within the margin. Agreement between methods doesn't show that they're right.", "quantities": [{"quantity": "the projectile's greatest depth beneath the host's highest atom, in Å", "methods_and_checks": ["Each value is from one trajectory of a neutral atom into a slab at rest, by Born–Oppenheimer dynamics in VASP in the functional that is named. It hasn't been checked against measurements."], "members": [{"member": "point 1 of an evenly scattered sequence", "note": "Its own record lists a doubt.", "r²SCAN": -1.75, "PBEsol": -1.44, "RPBE": -1.99}, {"member": "point 2 of an evenly scattered sequence", "note": "Its own record lists a doubt.", "r²SCAN": 4.58}]}, {"quantity": "the greatest kinetic energy of any of the slab's atoms, in eV", "methods_and_checks": ["Each value is from one trajectory of a neutral atom into a slab at rest, by Born–Oppenheimer dynamics in VASP in the functional that is named. It hasn't been checked against measurements."], "members": [{"member": "point 1 of an evenly scattered sequence", "note": "Its own record lists a doubt.", "r²SCAN": 26.0, "PBEsol": 25.8, "RPBE": 25.49}, {"member": "point 2 of an evenly scattered sequence", "note": "Its own record lists a doubt.", "r²SCAN": 19.53}]}, {"quantity": "the potential energy at the step with the greatest force on the projectile, in eV", "methods_and_checks": ["Single points in VASP on structures from one r²SCAN trajectory for each member, counted from the slab at rest and the projectile far away. All the methods share those structures, and what an impact leaves is partly chance, so their agreement doesn't make a jump between members a trend. No such energy has been checked against a measurement."], "members": [{"member": "point 1 of an evenly scattered sequence", "note": "Its own record lists a doubt.", "r²SCAN": 14.96, "r²SCAN+rVV10": 14.85, "PBEsol": 14.13, "RPBE": 15.06}, {"member": "point 2 of an evenly scattered sequence", "note": "Its own record lists a doubt.", "r²SCAN": 23.48, "r²SCAN+rVV10": 23.24, "PBEsol": 22.18, "RPBE": 24.22}], "agreement": {"margin": 0.2, "all methods": {"on_each_member's_sign": {"agree": 2, "disagree": 0}, "on_each_pair's_order": {"agree": 1, "disagree": 0}}, "r²SCAN+rVV10 against r²SCAN": {"on_each_member's_sign": {"agree": 2, "disagree": 0}, "on_each_pair's_order": {"agree": 1, "disagree": 0}, "mean_difference": -0.175, "mean_absolute_difference_as_percent_of_the_mean_size": 0.9, "mean_absolute_difference_in_changes_between_members_as_percent_of_their_mean_size": 1.5}, "PBEsol against r²SCAN": {"on_each_member's_sign": {"agree": 2, "disagree": 0}, "on_each_pair's_order": {"agree": 1, "disagree": 0}, "mean_difference": -1.07, "mean_absolute_difference_as_percent_of_the_mean_size": 5.5, "mean_absolute_difference_in_changes_between_members_as_percent_of_their_mean_size": 5.5}, "RPBE against r²SCAN": {"on_each_member's_sign": {"agree": 2, "disagree": 0}, "on_each_pair's_order": {"agree": 1, "disagree": 0}, "mean_difference": 0.42, "mean_absolute_difference_as_percent_of_the_mean_size": 2.2, "mean_absolute_difference_in_changes_between_members_as_percent_of_their_mean_size": 7.5}}}]}